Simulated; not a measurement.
{"formula": "Hf3ZrMn2", "space_group": "P4/mmm", "property": "magnetic ordering temperature, exchange couplings and magnons", "method": {"name": "r²SCAN linear response, with a classical Monte Carlo", "program": "The DFT code and UppASD 6.0.2"}, "notes": ["The spins are turned slightly, with all the electrons free to relax, and the energy is mapped on E = −Σ J e·e over pairs of unit vectors, so a positive J favours parallel spins.", "The Curie–Weiss temperature is much rougher than an ordering temperature, and can have the wrong sign where couplings compete.", "A coupling's neighbours are the number of such pairs that an atom of its first site has, on average.", "An element's sites are numbered as they come in the structure.", "The values leave out spin–orbit coupling.", "The remaining notes are on the crystal's structure and ground state.", "r²SCAN can give a metal moments that are too large, or that the real one lacks, and can choose the wrong order.", "r²SCAN's large moments on Mn made several metals' volumes over 5% too large in our tests."], "caution": "Some of these results are doubtful; see the notes after them.", "values": {"neel_temperature_K": 928, "mean_field_temperature_K": 1160, "curie_weiss_temperature_K": 810, "model_keeps_the_order": true, "magnon_bandwidth_meV": 242, "fastest_magnon_speed_km_per_s": 34, "slowest_magnon_speed_km_per_s": 23, "mean_spins_with_what_they_induce_μB": {"Mn": 3.15}, "chief_couplings": [{"pair": "Mn–Mn", "distance_Å": 3.11, "neighbours": 4, "spins": "parallel", "J_meV": 35.7}, {"pair": "Mn–Mn", "distance_Å": 3.76, "neighbours": 1, "spins": "opposed", "J_meV": 17.6}, {"pair": "Mn–Mn", "distance_Å": 4.39, "neighbours": 4, "spins": "parallel", "J_meV": 10.7}, {"pair": "Mn–Mn", "distance_Å": 4.88, "neighbours": 4, "spins": "opposed", "J_meV": -11.1}, {"pair": "Mn–Mn", "distance_Å": 5.78, "neighbours": 4, "spins": "opposed", "J_meV": -5.8}, {"pair": "Mn–Mn", "distance_Å": 6.22, "neighbours": 4, "spins": "parallel", "J_meV": 12.8}, {"pair": "Mn–Mn", "distance_Å": 8.48, "neighbours": 1, "spins": "opposed", "J_meV": 4.2}, {"pair": "Mn–Mn", "distance_Å": 9.03, "neighbours": 4, "spins": "opposed", "J_meV": -2.1}]}, "structure": {"cell": {"a": 3.108, "c": 12.236}, "sites": [["Hf", "1a", 0, 0, 0], ["Hf", "2g", 0, 0, 0.3108], ["Zr", "1d", 0.5, 0.5, 0.5], ["Mn", "2h", 0.5, 0.5, 0.1535]], "relaxed_in": "r²SCAN", "starting_structure": "a calculated one from the Alexandria database"}, "ground_state": {"method": "r²SCAN", "program": "dft", "energy_above_hull_meV_per_atom": 114, "magnetic_order": "antiferromagnetic", "kind_of_order_is_decided_in_this_method": null}, "notes_on_the_results": {"notes": ["In this calculation it is a metal. The moment on Hf2 (0.18 μB) counts as induced, and not as a spin. Induced moments are by Hirshfeld's partitioning.", "All of one atom's couplings add up to: Mn +300 meV. In such a sum each counts as positive where it favours this order. The model fades them out between 12 and 24 Å, and each sum is of the faded ones, though the chief couplings are given whole. In the model, parallel spins lie 46 meV per spin above this order, with the structure held.", "In the model this order is stable against every small turn, so no spiral, canting or other order lies lower.", "The magnons are from linear spin-wave theory without anisotropy. The higher magnons would be broadened by the electrons' spin flips.", "The response is on a k-mesh of 784 points, with a smearing of 0.1 eV.", "A metal's distant couplings converge slowly. In our test on 142 metals of up to 16 atoms, by the force theorem, a k-mesh 1.5 times as fine, with the couplings faded out by 36 Å, changed the mean-field temperature by a median 1%. It changed those stiffnesses and magnon speeds that we would give as values by a median 3%, and one in ten by over 14%, and it reversed the order's stability against small turns in 9 of the metals.", "The remaining notes are on the crystal's structure and ground state.", "Whether the kind of order is decided isn't given, since it didn't pass our checks.", "Against the structure on which the magnetic orders were first compared, the lowest one's relaxation strains the crystal by up to 5.8% and shifts atoms by up to 0.05 Å."]}, "run_times": {"this_property": ["r²SCAN single point (6 atoms, 144 k-points, spin-polarised, light settings): 12 s on 4 vCPUs (AMD EPYC).", "r²SCAN single point with exchange couplings (6 atoms, 784 k-points, spin-polarised): 10 min on 8 vCPUs (Intel Xeon).", "UppASD, classical Heisenberg Monte Carlo temperature scan with the model's ground state and spin waves (2 spins and 958 couplings per cell, supercells of some thousands of spins): 9.3 min on 2 vCPUs (Intel Xeon).", "Together these used 1.7 vCPU-hours."]}}